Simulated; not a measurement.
{"formula": "Sr2CrN3", "space_group": "P-1", "property": "point defect", "of": {"defect": "C on N's site", "site": ["N", "2i", 0.3089, 0.9163, 0.4923]}, "method": {"name": "r²SCAN supercell at one k-point, searched from several starting structures in PBEsol, corrected for its size, and set against HSE06's band edges", "program": "VASP 6.6.1, with our DFT code for the band edges and the permittivity, and pydefect 0.10.1 for the correction", "known_error": "Twenty-four acceptors' levels were 0.26 eV from measured ones on average, and mostly too deep; formation energies were 0.5 eV off for Schottky and Frenkel pairs, nearly all in halides, and a like calculation of neutral oxygen vacancies was 0.8 eV off."}, "caution": "Some of these results are doubtful; see the notes after them.", "values": {"host_band_gap_eV": 1.95, "stable_charges": [1, 0, -1], "transition_levels": [{"charges": "+1/0", "above_valence_band_eV": 0.47, "below_conduction_band_eV": 1.48}, {"charges": "0/-1", "above_valence_band_eV": 1.34, "below_conduction_band_eV": 0.61}], "formation_energy_with_fermi_level_at_valence_band_top_eV": {"+1": 0.07, "0": 0.54, "-1": 1.88}, "formation_energy_with_fermi_level_in_mid_gap_eV": 0.54, "growth_for_these_energies": {"favours_the_defect": "most", "chemical_potentials_from_elements_at_0_K_eV": {"C": -0.03, "N": -1.93}, "in_equilibrium_with": ["elemental Cr", "solid Sr₂C₃ from our own calculations"]}, "unpaired_electrons": {"+1": 0, "0": 1, "-1": 0}, "capture_of_a_carrier": {"charge_before": -1, "captures": "hole", "zero_phonon_line_eV": 1.34, "relaxation_energy_eV": 0.36, "mean_phonon_energy_meV": 72, "huang_rhys_factor": 5.0, "classical_barrier_to_nonradiative_capture_eV": 0.68, "emission_peak_if_radiative_eV": 0.98, "emission_width_at_300_K_eV": 0.4}}, "structure": {"cell": {"a": 5.716, "b": 5.952, "c": 6.644, "alpha": 72.94, "beta": 67.99, "gamma": 64.38}, "sites": [["Sr", "2i", 0.0839, 0.1851, 0.1699], ["Sr", "2i", 0.3416, 0.557, 0.3032], ["Cr", "2i", 0.3617, 0.0575, 0.6819], ["N", "2i", 0.1327, 0.3542, 0.7372], ["N", "2i", 0.3089, 0.9163, 0.4923], ["N", "2i", 0.4003, 0.8377, 0.909]], "relaxed_in": "r²SCAN", "starting_structure": "a measured one from the Crystallography Open Database"}, "ground_state": {"method": "r²SCAN", "program": "our DFT code", "energy_above_hull_meV_per_atom": 0, "magnetic_order": "none"}, "notes_on_the_results": {"notes": ["Charges from +1 to −1 were calculated, in a supercell of 60 atoms whose images lie 9.5 Å apart. There, at one mean-value k-point, away from Γ, VASP relaxed eight defect structures with PBEsol, and then, with r²SCAN, the best at each charge that the defect held. A relaxation stops, often at its first step in the second functional, once it is predicted to gain under 4 meV more in the first or 8 meV in the second, and that gain is counted. One that runs out of steps may have up to 50 meV left. The size correction (after Kumagai and Oba) uses a static permittivity of 14.7 to 16.5 by axis. Of three sites it is on the one that is lowest at a charge of −1, by 0.26 and 0.37 eV in PBEsol. Its other charges were started only there, and on another site its levels may differ.", "Aligned by the mean electrostatic potential, HSE06's valence-band top lies 0.69 eV below r²SCAN's, and its conduction-band bottom 0.34 eV above r²SCAN's, whose gap is 0.93 eV with the supercell's settings. Unless it is said below, a deep level stays put while those edges move, so its depth changes by that edge's shift.", "At a charge of −1, it has 2 Cr at 1.89 Å, where N had 2 Cr at 1.86 Å. At a charge of 0, with one unpaired electron and 80% of the atoms' spin on two Cr, it has 2 Cr at 1.86 Å, where N had 2 Cr at 1.86 Å. At a charge of +1, it has 2 Cr at 1.84 Å, where N had 2 Cr at 1.86 Å.", "At a charge of −1 the defect can capture a hole from the valence-band top, which frees 1.34 eV. The atoms then move, by 1.2 amu^½ Å in mass-weighted distance, and give 0.36 eV to phonons, so the emission peaks at 0.98 eV. Of that relaxation, 0.19 eV is the correction for the cell's size, mostly for the ions' polarisation beyond it. The motion and its forces are only those within the cell. By the forces that set off that motion, the phonons' mean energy is 72 meV, and so the Huang–Rhys factor is 5.0. That makes the band 0.38 eV wide at half its height in the cold, and 0.40 eV at 300 K. The two states' parabolas cross 0.68 eV up, which is the classical barrier to capture without light. Any error in HSE06's gap passes into these energies. Stiff modes rule the phonons' mean energy, so the Huang–Rhys factor is a lower bound. The hole is taken from its band's edge, though by this method it first traps itself in this crystal, by 0.28 eV, which would lower the zero-phonon line by as much. In our tests in GaN, this method's emission peaks were 0.15 to 0.9 eV too low.", "N₂ is taken as no richer than at 1000 K and 1 bar, and all else is at 0 K. With the Fermi level less than 0.07 eV below the conduction-band bottom its energy is below zero, so it would form until it had pushed the Fermi level back.", "The level (+1/0) lies inside r²SCAN's own valence band, and would leave the gap if it moved with that edge to HSE06's. Only the nearest neighbours are listed, so longer bonds may be left out.", "The remaining notes are on the crystal's structure and ground state.", "At its size, the gap in r²SCAN is typically 20 to 40% too narrow, by our tests, and can be under half the real one."]}, "run_times": {"this_property": ["Our DFT code, r²SCAN single point (12 atoms, 48 k-points): 9 s on 4 vCPUs (AMD EPYC).", "Our DFT code, HSE06 single point with band energies (12 atoms, 100 k-points, bands at 6 k-points): 2.6 min on 16 vCPUs (AMD EPYC).", "Our DFT code, r²SCAN single point with band energies (12 atoms, 100 k-points, bands at 4 k-points): 16 s on 4 vCPUs (AMD EPYC).", "Our DFT code, r²SCAN DFPT Γ-point phonons, permittivity and Born charges with their ground state (12 atoms, 120 k-points, further k-points of its own for the field's response): 59 s on 16 vCPUs (AMD EPYC).", "pydefect, finite-size charge corrections, 26 runs: 2 to 5 s each on 4 vCPUs, summing to 64 s.", "Its runs, timed or not, include those on the perfect crystal, and any on an element, but not those behind its hull of competing phases."]}}